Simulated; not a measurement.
{"formula": "RbPdRhF6", "space_group": "Imma", "property": "electric field gradients and quadrupole couplings", "method": {"name": "r²SCAN", "program": "dft", "known_error": "In our tests on 74 crystals, none a known magnet or with a U, 83 quadrupole couplings lay typically 10% from the measured ones, but small ones can be far off, and in four salts with nearly degenerate d orbitals Fe's Mössbauer splittings were mostly 1.6 to 3 times too large."}, "notes": ["The gradients are for atoms at rest. Vzz is the tensor's principal value of largest size. A coupling is the size of eQVzz/h, for the isotope's tabulated quadrupole moment Q (Stone, IAEA, INDC(NDS)-0833, 2021). A site's number counts its element's sites in the structure's order.", "The gradients are those of the magnetic state, whose order, uneven filling of the orbitals or slight distortion can give a site a gradient or an asymmetry that the structure's symmetry forbids. Where it makes a site's atoms differ, the largest is given. An NQR line leaves out the hyperfine field of that order, which would split it.", "The remaining notes are on the crystal's structure and ground state.", "r²SCAN can choose the wrong magnetic order, or give one to a crystal that really has none."], "caution": "Some of these results are doubtful; see the notes after them.", "values": {"sites": {"Rb": {"Vzz_1e21_V_per_m2": -0.33, "asymmetry": 0.3, "Vzz_axis": "along c (towards a neighbouring F)", "isotope": "87Rb", "quadrupole_coupling_size_MHz": 1.08, "highest_NQR_line_MHz": 0.546}, "Pd": {"Vzz_1e21_V_per_m2": null}, "Rh": {"Vzz_1e21_V_per_m2": 6.51, "asymmetry": 0.09}, "F1": {"Vzz_1e21_V_per_m2": 9.38, "asymmetry": 0.81}, "F2": {"Vzz_1e21_V_per_m2": 17.4, "asymmetry": 0.59}, "F3": {"Vzz_1e21_V_per_m2": 14.4, "asymmetry": 0.57}}}, "structure": {"cell": {"a": 7.474, "b": 7.463, "c": 10.558}, "sites": [["Rb", "4e", 0, 0.25, 0.6246], ["Pd", "4c", 0.25, 0.25, 0.25], ["Rh", "4a", 0, 0, 0], ["F", "4e", 0, 0.25, 0.3482], ["F", "4e", 0, 0.25, 0.9365], ["F", "16j", 0.193, 0.0257, 0.126]], "relaxed_in": "r²SCAN", "starting_structure": "a calculated one from the Alexandria database"}, "ground_state": {"method": "r²SCAN", "program": "dft", "energy_above_hull_meV_per_atom": 12, "magnetic_order": "antiferromagnetic"}, "notes_on_the_results": {"notes": ["In 10²¹ V/m², Vzz comes out as −5.95 (asymmetry 0.19) at Pd. That isn't given as a value, since it's what is left of large parts that cancel, on which our codes have disagreed.", "Where the asymmetry is near 1, Vzz's sign and axis say little.", "The remaining notes are on the crystal's structure and ground state.", "Without a U, the gap in r²SCAN of a compound with moments on an open d shell can be several times too narrow."]}, "run_times": {"this_property": ["r²SCAN single point with electric field gradients (18 atoms, 5×5×5 k-mesh, spin-polarised): 32 s on 16 vCPUs (Intel Xeon)."]}}